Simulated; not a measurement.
{"formula": "NdY3S6", "space_group": "P2_1/m", "property": "band gap under pressure", "method": {"name": "r²SCAN, from cells of slightly less and more volume with the shape and atoms relaxed, at 0 K", "program": "our DFT code", "known_error": "In our tests of r²SCAN on nine mostly stiff crystals without moments, the gap's dE/d ln V was on average 1.0 eV from the measured one and its dE/dP 7 meV per GPa, though a soft crystal's error per GPa can be many times that; none of those tests used our PAW files with 4f in the core."}, "notes": ["With 4f held in the core, the band edges are those of the other electrons, and the real crystal may have a 4f level between them.", "The remaining notes are on the crystal's structure and ground state.", "Nd is calculated as trivalent, with its 4f electrons held in the core, so their moment and levels are left out. Its PAW file is pslibrary's, regenerated with an added f projector that was set by agreement with VASP.", "The gap in r²SCAN is typically 20 to 30% too narrow, by our tests."], "structure": {"cell": {"a": 11.082, "b": 3.991, "c": 11.357, "beta": 108.71}, "sites": [["Nd", "2e", 0.0484, 0.25, 0.194], ["Y", "2e", 0.1615, 0.25, 0.5862], ["Y", "2e", 0.4394, 0.25, 0.3323], ["Y", "2e", 0.6809, 0.25, 0.0024], ["S", "2e", 0.1164, 0.25, 0.9628], ["S", "2e", 0.3957, 0.25, 0.5596], ["S", "2e", 0.4773, 0.25, 0.1116], ["S", "2e", 0.7371, 0.25, 0.7731], ["S", "2e", 0.8048, 0.25, 0.2513], ["S", "2e", 0.9181, 0.25, 0.5947]], "relaxed_in": "r²SCAN", "starting_structure": "a calculated one from the Materials Project"}, "values": {"gap_slope_with_pressure_meV_per_GPa": -36.4, "gap_slope_with_log_volume_eV": 2.75, "least_direct_gap_slope_with_log_volume_eV": 2.75, "hydrostatic_bulk_modulus_GPa": 75.6}, "ground_state": {"method": "r²SCAN", "program": "our DFT code", "energy_above_hull_meV_per_atom": 0, "band_gap_eV": 1.38, "magnetic_order_without_4f_moments": "none"}, "notes_on_the_results": {"notes": ["With 2% less and more volume (steps of 0.02 in ln V), and the shape and atoms relaxed, the pressure changes by +1.58 and −1.44 GPa, which is a bulk modulus of 75.6 GPa. Each 1% of volume changes a by 0.37%, b by 0.36% and c by 0.26%, and the angles too.", "The r²SCAN gap changes by −56 meV when squeezed and by +54 meV when stretched, so dE/d ln V is 2.75 eV and dE/dP is −36.4 meV per GPa.", "The gap stays direct, so the least direct gap has nearly the same slope."]}, "run_times": {"this_property": ["Our DFT code, r²SCAN relaxation in a fixed cell, 7 runs (20 atoms, 84 k-points): from 23 s (1 step) to 39 s (5 steps) on 16 vCPUs (AMD EPYC), summing to 3.6 min.", "Our DFT code, r²SCAN single point with band energies, 3 runs (20 atoms, 20 k-points, bands at 32 k-points): 9 to 13 s each on 16 vCPUs (AMD EPYC), summing to 31 s.", "Together these used 66 vCPU-minutes."]}}